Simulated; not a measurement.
{"formula": "C14H19NO", "space_group": "P2_1", "property": "Bader charges", "method": {"name": "r²SCAN+rVV10, with Bader's analysis of the density", "program": "our DFT code", "known_error": "In our tests on over 100 crystals, our DFT code's and VASP's mean charges of an element differed by 0.01 e in the median, and by about 0.3 e at most, in perchlorates, where our DFT code's match a calculation with all the electrons."}, "notes": ["Sites are numbered by element in the order of the structure's list, and are given only where an element's atoms differ by 0.05 e or more.", "A Bader charge is not an oxidation state: in a salt it's usually smaller, and in an alloy it also counts how the atoms share the space.", "Our own script averages the atoms' charges, and gives any maximum of the density on a bond between two like atoms of a non-metal or metalloid to those atoms.", "The remaining notes are on the crystal's structure and ground state.", "In a crystal of molecules, the gap in r²SCAN+rVV10 was typically 35 to 45% narrower than by G₀W₀ in our tests."], "structure": {"cell": {"a": 4.914, "b": 11.476, "c": 10.573, "beta": 102.87}, "sites": [["C", "2a", -0.0061, -0.002, 0.1972], ["C", "2a", 0.0257, 0.6139, 0.2515], ["C", "2a", 0.0552, 0.5856, 0.7176], ["C", "2a", 0.119, 0.5902, 0.0239], ["C", "2a", 0.1122, 0.0833, 0.4072], ["C", "2a", 0.1778, 0.4889, 0.9389], ["C", "2a", 0.2118, 0.7542, 0.8709], ["C", "2a", 0.1972, 0.5598, 0.1666], ["C", "2a", 0.2768, 0.6776, 0.7611], ["C", "2a", 0.282, 0.7016, 0.0066], ["C", "2a", 0.3196, 0.7557, 0.6507], ["C", "2a", 0.3202, 0, 0.4425], ["C", "2a", 0.3611, 0.9198, 0.35], ["C", "2a", 0.409, 0.3316, 0.6218], ["H", "2a", 0.0094, 0.2794, 0.1554], ["H", "2a", -0.0095, 0.7064, 0.2287], ["H", "2a", 0.1048, 0.1106, 1.0012], ["H", "2a", 0.0825, 0.1474, 0.4779], ["H", "2a", 0.1395, 0.8128, 0.6171], ["H", "2a", 0.1263, 0.6023, 0.3534], ["H", "2a", 0.1265, 0.4063, 0.9793], ["H", "2a", 0.1788, 0.0711, 0.768], ["H", "2a", 0.2494, 0.7678, 0.0763], ["H", "2a", 0.3323, 0.8349, 0.874], ["H", "2a", 0.2568, 0.3494, 0.6805], ["H", "2a", 0.3014, 0.334, 0.5199], ["H", "2a", 0.3542, 0.7053, 0.5682], ["H", "2a", 0.4011, 0.4867, 0.9395], ["H", "2a", 0.4752, 0.6322, 0.8001], ["H", "2a", 0.4478, 0.9974, 0.5405], ["H", "2a", 0.4996, 0.8121, 0.6843], ["H", "2a", 0.505, 0.6798, 0.0321], ["H", "2a", 0.4893, 0.2437, 0.6461], ["O", "2a", 0.3947, 0.4962, 0.21], ["N", "2a", 0.1974, 0.9189, 0.2302]], "relaxed_in": "r²SCAN+rVV10", "starting_structure": "a measured one from the Crystallography Open Database"}, "values": {"mean_charges_e": {"C": 0.14, "H": 0.03, "O": -1.22, "N": -1.31}, "charges_of_unlike_sites_e": {"C1": 0.55, "C2": -0.09, "C3": -0.02, "C4": 0.01, "C5": -0.05, "C6": 0.01, "C7": 0.01, "C8": 1.01, "C9": 0.06, "C10": 0.0, "C11": -0.02, "C12": -0.04, "C13": 0.55, "C14": -0.02, "H1": 0.0, "H2": 0.06, "H3": 0.0, "H4": 0.05, "H5": 0.0, "H6": 0.03, "H7": 0.03, "H8": 0.1, "H9": 0.06, "H10": 0.03, "H11": 0.04, "H12": 0.02, "H13": 0.0, "H14": 0.03, "H15": 0.01, "H16": 0.07, "H17": 0.04, "H18": -0.01, "H19": 0.02}, "mean_basin_volumes_Å3": {"C": 8.9, "H": 6.7, "O": 18.3, "N": 15.4}}, "ground_state": {"method": "r²SCAN+rVV10", "program": "our DFT code", "energy_above_hull_meV_per_atom": 115, "magnetic_order": "none"}, "notes_on_the_results": {"notes": ["The remaining notes are on the crystal's structure and ground state.", "Its volume ends 5% smaller than in the measured structure from which it began. The calculation leaves out thermal and zero-point expansion."]}, "run_times": {"this_property": ["Our DFT code, r²SCAN+rVV10 single point with Bader charges (70 atoms, 72 k-points): 72 s on 16 vCPUs (Intel Xeon)."]}}